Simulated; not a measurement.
{"formula": "Sr2TiO(PO4)2", "space_group": "Cc", "property": "point defect", "of": {"defect": "Ti vacancy"}, "method": {"name": "HSE06 supercell at one k-point, with the atoms held where r²SCAN left them after a search in PBEsol, and corrected for its size", "program": "VASP 6.6.1, with our DFT code for the band gap and the permittivities, and pydefect 0.10.1 for the correction"}, "notes": ["Charges from +4 to −4 were calculated, in a supercell of 84 atoms whose images lie 9.8 Å apart. There, at one mean-value k-point, away from Γ, VASP relaxed 92 defect structures with PBEsol, and then, with r²SCAN, the best at each charge that the defect held. A relaxation stops, often at its first step in the second functional, once it is predicted to gain under 4 meV more in the first or 8 meV in the second, and that gain is counted. One that runs out of steps may have up to 50 meV left. The size correction (after Kumagai and Oba) uses a static permittivity of 12 to 22 by axis.", "At a charge of −2 or above, the vacancy's holes can bond the anions around it in many ways. So further starting structures brought those anions together, or moved one towards the empty site. The most promising new structures, if any, were also relaxed in r²SCAN, and count where it finds them clearly lower. A still lower one isn't ruled out.", "Only the nearest neighbours are listed, so longer bonds may be left out.", "In such a compound of Ti, HSE06's gap may be too wide as well as too narrow, and the levels' depths err with it.", "The remaining notes are on the crystal's structure and ground state.", "In a wide-gap oxide of Ti, V, Nb, Ta, Mo or W, the gap in r²SCAN is typically 0 to 15% below the measured edge of absorption, by our tests."], "caution": "Some of these results are doubtful; see the notes after them.", "values": {"host_band_gap_eV": 4.54, "stable_charges": null, "transition_levels": [{"charges": "+3/+1", "above_valence_band_eV": null, "below_conduction_band_eV": null}, {"charges": "+1/-1", "above_valence_band_eV": null, "below_conduction_band_eV": null}, {"charges": "-1/-4", "above_valence_band_eV": null, "below_conduction_band_eV": null}]}, "structure": {"cell": {"a": 7.376, "b": 15.866, "c": 6.767, "beta": 120.54}, "sites": [["Sr", "4a", -0.0018, 0.0444, -0.0021], ["Sr", "4a", 0, 0.3758, 0.5], ["Ti", "4a", 0.2342, 0.2474, 0.2357], ["P", "4a", -0.0007, 0.1626, 0.5003], ["P", "4a", -0.0006, 0.4236, 0.0001], ["O", "4a", 0.0017, 0.2075, 0.0037], ["O", "4a", 0.11, 0.1068, 0.7135], ["O", "4a", 0.1219, 0.3643, 0.214], ["O", "4a", 0.1563, 0.2224, 0.4769], ["O", "4a", 0.1628, 0.4769, 0.9858], ["O", "4a", 0.3371, 0.0233, 0.5168], ["O", "4a", 0.3433, 0.2771, 0.0221], ["O", "4a", 0.3774, 0.1349, 0.2853], ["O", "4a", 0.3889, 0.3935, 0.7876]], "relaxed_in": "r²SCAN", "starting_structure": "a calculated one from the Materials Project"}, "ground_state": {"method": "r²SCAN", "program": "our DFT code", "energy_above_hull_meV_per_atom": 0, "magnetic_order": "none"}, "notes_on_the_results": {"notes": ["VASP then ran HSE06 on nine of the defect's structures and on the perfect cell, with the atoms held. Those are the states that were stable in r²SCAN or might become so, and the hybrid hasn't tested any other charge. The valence-band top is the perfect cell's highest level, moved by r²SCAN's step from its k-point to the true top, and the gap of 4.5 eV is HSE06's by our DFT code.", "The study in r²SCAN has these doubts. The closed shell at a charge of 0 came out unstable beside a stable open one, from whose structure it wasn't started. So a lower form or spin of it may have been missed, and its energy and levels aren't settled. The closed shell at a charge of −2 came out unstable beside a stable open one, from whose structure it wasn't started. So a lower form or spin of it may have been missed, and its energy and levels aren't settled. That charge may be the lowest in mid-gap, so the energy there isn't settled. The hybrid ran only on its structures, so a level beside a charge of 0 and −2 isn't settled here either.", "At a charge of +2 it was run only without spin, between two states that have spin. So a lower state there may have been missed, and the level that skips it isn't settled.", "As the Fermi level rises through the gap, the defect's charge seems to go from +3 to +1, then −1, then −4. (+3/+1) isn't settled, and came out 1.04 eV above the valence-band top and 3.50 eV below the conduction-band bottom. It takes more than one electron at once (negative U), and there the charge +2 lies 1.18 eV higher. (+1/−1) isn't settled, and came out 1.92 eV above the valence-band top and 2.62 eV below the conduction-band bottom. It takes more than one electron at once, but there the charge 0 lies 0.02 eV higher, so near that a negative U isn't shown. (−1/−4) isn't settled, and came out 2.23 eV above the valence-band top and 2.30 eV below the conduction-band bottom. It takes more than one electron at once (negative U), and there the charge −2 lies 0.23 eV higher and −3 lies 0.45 eV higher.", "Counting from the valence-band top, the study from r²SCAN's energies, in the same gap, has (+4/+3) at 0.11 eV; (+3/+1) at 0.71 eV; (+1/−1) at 2.16 eV; (−1/−4) at 2.22 eV. Not all of that study's levels are settled.", "At a charge of −4, its 6 nearest O (at first 1.75 to 2.03 Å away) move by 0.2 to 0.5 Å outwards. At a charge of −1, with one unpaired electron and 72% of the atoms' spin on one O, one O atom nearby moves 2.8 Å, into the empty site, and then has 1 O at 1.32 Å. At a charge of +1, with one unpaired electron and 62% of the atoms' spin on two O, one O atom nearby moves 2.4 Å, into the empty site, and then has 1 O at 1.22 Å. At a charge of +3, with one unpaired electron and 87% of the atoms' spin on two O, one O atom nearby moves 1.5 Å towards the site, and then has 1 O at 1.25 Å, while one other O atom moves 1.5 Å towards the site, and 4 atoms have between them formed 2 O–O bonds of 1.25 to 1.38 Å.", "At a charge of 0, HSE06 leaves a force of 2.1 eV/Å, net of any in the perfect cell, on an atom of a localised state that misses being stable by 0.02 eV, so that state might gain up to some tenths of an eV by relaxing."], "on_the_method": {"known_error": "This sort of defect wasn't checked systematically, but donors' levels deeper than 0.1 eV were 0.3 eV from measured ones on average, and anion vacancies' 0.5 eV."}}, "run_times": {"this_property": ["Our DFT code, r²SCAN single point (28 atoms, 36 k-points): 34 s on 4 vCPUs (Intel Xeon).", "Our DFT code, r²SCAN single point (28 atoms, 120 k-points): 10 s on 16 vCPUs (AMD EPYC).", "Our DFT code, HSE06 single point with band energies (28 atoms, 20 k-points, bands at 1 k-point): 56 s on 16 vCPUs (AMD EPYC).", "Our DFT code, r²SCAN single point with band energies (28 atoms, 60 k-points, bands at 4 k-points): 17 s on 16 vCPUs (Intel Xeon).", "Our DFT code, r²SCAN DFPT Γ-point phonons, permittivity and Born charges with their ground state (28 atoms, 36 k-points, further k-points of its own for the field's response): 4.5 min on 16 vCPUs (Intel Xeon).", "pydefect, finite-size charge corrections, 96 runs: 1 to 4 s each on 4 vCPUs, summing to 4.0 min.", "Its runs, timed or not, include those on the perfect crystal, and the semilocal search for the defect's structures."]}}